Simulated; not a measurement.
{"formula": "Zr3PS3", "space_group": "I4_132", "property": "refractive index and optical absorption", "method": {"name": "r²SCAN by independent particles, moved to HSE06's gap, without excitons, local fields, phonons or spin–orbit coupling", "program": "dft", "known_error": "In our tests on 54 crystals with direct gaps over 1.2 eV, it missed the refractive index measured below the gap by 3% on average, while Abbe numbers were about a quarter too high, and absorption near the edge was often only half the measured."}, "notes": ["Coordinates of k are in the reciprocal axes of the conventional cell."], "caution": "Some of these results are doubtful; see the notes after them.", "structure": {"cell": {"a": 10.423}, "sites": [["Zr", "24g", 0.125, 0.12, 0.37], ["P", "8a", 0.125, 0.125, 0.125], ["S", "24h", 0.125, 0.3762, 0.8738]], "relaxed_in": "r²SCAN", "starting_structure": "a calculated one from the Alexandria database"}, "values": {"refractive_index_at_long_wavelengths": 6.68, "electronic_permittivity": 44.6, "refractive_index_at_589_nm": 1.49, "abbe_number": null, "onset_of_direct_absorption_at_1_per_μm_eV": 0.54, "onset_above_band_gap_eV": 0.3, "onset_of_direct_absorption_at_10_per_μm_eV": 0.57, "direct_absorption_at_589_nm_per_μm": 55, "efficiency_of_an_ideal_solar_cell_0.5_μm_thick_by_direct_absorption_percent": 2.4}, "ground_state": {"method": "r²SCAN", "program": "dft", "energy_above_hull_meV_per_atom": 0, "magnetic_order": "none"}, "notes_on_the_results": {"notes": ["Every transition is moved up by 0.16 eV, which makes the least direct gap 0.54 eV, as in HSE06. The band gap in HSE06 is 0.24 eV, and without phonons nothing is absorbed between the two.", "The transition across r²SCAN's least direct gap, at a point near k = (0.33, 0.33, 0.33), is allowed: its Kane energy 2|p|²/m is 1.04 eV, as a mean over polarisations. That is summed over the 2 transitions within about 0.03 eV of the lowest.", "Up to 8 eV, the mean ε₂, smoothed by 0.1 eV, has peaks of 61 at 0.8 eV, 7.3 at 3.0 eV and 8.5 at 5.1 eV.", "Light of 589 nm lies above the direct gap, so the index there is the real part of a complex one, which we haven't tested and which can change fast with the wavelength. The index rises by 0.1829 from 656 to 486 nm, for an Abbe number of 2.7, which doesn't count, since the crystal absorbs at or near those wavelengths.", "Sunlight (AM1.5G) offers 69.0 mA/cm² above the band gap of 0.24 eV, of which a film 500 nm thick on a mirror, with no reflection at its front, absorbs 65.4 by direct transitions. With only the radiative loss of a perfect absorber with that gap, a film's efficiency would be 2.4%.", "The onsets share the error of HSE06's gap. In our tests on 27 semiconductors to which it gave under 1 eV, HSE06 missed the measured gap by 0.2 eV on average.", "The remaining notes are on the crystal's structure and ground state.", "In r²SCAN, a gap as narrow as this crystal's is often half the real one, or less."]}, "run_times": {"this_property": ["HSE06 single point with band energies, 3 runs (28 atoms, 3×3×3 k-mesh): from 93 s to 2.0 min (both of those: bands at 5 k-points) on 16 vCPUs (AMD EPYC), summing to 5.5 min.", "r²SCAN single point with independent-particle optics (28 atoms, 4×4×4 k-mesh, 287 bands, k·p interpolation between the k-points): 2.3 min on 4 vCPUs (AMD EPYC).", "r²SCAN single point with independent-particle optics (28 atoms, 4×4×4 k-mesh, 1 k-point for the optics, 94 empty bands): 60 s on 4 vCPUs (AMD EPYC).", "Together these used 1.7 vCPU-hours."]}}